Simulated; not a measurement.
{"formula": "Rb2PbHgI6", "space_group": "P1", "property": "Bader charges", "method": {"name": "r²SCAN+rVV10, with Bader's analysis of the density", "program": "our DFT code", "known_error": "In our tests on over 100 crystals, our DFT code's and VASP's mean charges of an element differed by 0.01 e in the median, and by about 0.3 e at most, in perchlorates, where our DFT code's match a calculation with all the electrons."}, "notes": ["Sites are numbered by element in the order of the structure's list, and are given only where an element's atoms differ by 0.05 e or more.", "A Bader charge is not an oxidation state: in a salt it's usually smaller, and in an alloy it also counts how the atoms share the space.", "Our own script averages the atoms' charges, and gives any maximum of the density on a bond between two like atoms of a non-metal or metalloid to those atoms.", "The values leave out spin–orbit coupling.", "The remaining notes are on the crystal's structure and ground state.", "Without spin–orbit coupling, the gap in r²SCAN+rVV10 of a halide of Tl or Pb is typically about 10% too narrow.", "With spin–orbit coupling a gap in r²SCAN+rVV10 is usually too narrow, so it needn't be nearer the real one than the gap without."], "caution": "The crystal's structure or ground state is in some doubt; see the notes after the results.", "structure": {"cell": {"a": 7.887, "b": 8.819, "c": 8.727, "alpha": 123.29, "beta": 100.66, "gamma": 103.39}, "sites": [["Rb", "1a", 0, 0, 0], ["Rb", "1a", 0.3415, 0.8345, 0.4855], ["Pb", "1a", 0.2224, 0.4443, 0.7275], ["Hg", "1a", 0.7724, 0.6162, 0.2561], ["I", "1a", 0.4926, 0.8635, 0.9344], ["I", "1a", 0.4084, 0.2379, 0.4567], ["I", "1a", 0.3834, 0.379, 0.0476], ["I", "1a", 0.9361, 0.4402, 0.4049], ["I", "1a", 0.8518, 1.0043, 0.5715], ["I", "1a", 0.9403, 0.5812, -0.0091]], "relaxed_in": "r²SCAN+rVV10", "starting_structure": "a calculated one from the Alexandria database"}, "values": {"mean_charges_e": {"Rb": 0.85, "Pb": 0.96, "Hg": 0.43, "I": -0.51}, "charges_of_unlike_sites_e": {"I1": -0.62, "I2": -0.58, "I3": -0.45, "I4": -0.51, "I5": -0.45, "I6": -0.47}, "mean_basin_volumes_Å3": {"Rb": 31.4, "Pb": 27.9, "Hg": 27.6, "I": 54.6}}, "ground_state": {"method": "r²SCAN+rVV10", "program": "our DFT code", "energy_above_hull_meV_per_atom": 54, "magnetic_order": "none"}, "notes_on_the_results": {"notes": ["The basins leave out 2% of the cell, where the density is under 0.001 electrons per bohr³.", "The remaining notes are on the crystal's structure and ground state.", "The crystal's relaxation moved far from the starting structure."]}, "run_times": {"this_property": ["Our DFT code, r²SCAN+rVV10 single point with Bader charges (10 atoms, 120 k-points): 23 s on 16 vCPUs (AMD EPYC)."]}}